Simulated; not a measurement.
{"formula": "Zn5Al2S8", "space_group": "I-4m2", "property": "quasiparticle band gap", "method": {"name": "G₀W₀ from r²SCAN, without phonons or spin–orbit coupling, but for the values that name the coupling", "program": "dft", "known_error": "In our tests on 44 semiconductors without heavy atoms, none an oxide, G₀W₀ from r²SCAN missed the measured band gap by 0.15 eV on average, and was more often too wide."}, "notes": ["For the gap with spin–orbit coupling, each band edge is moved as the coupling moves it in r²SCAN.", "Excitons absorb light below this gap: by some tens of meV in a covalent semiconductor, by up to several tenths of an eV in an oxide, and by 1 to 4 eV where molecular ions or separate groups, such as NO₂⁻ or VO₄³⁻, hold them.", "The DFT code gives the quasiparticle levels, and our own scripts extrapolate them in plane waves and k-points and interpolate them onto a denser mesh of k-points."], "structure": {"cell": {"a": 7.563, "c": 10.525}, "sites": [["Zn", "2a", 0, 0, 0], ["Zn", "8h", 0.2377, 0.7377, 0.25], ["Al", "4f", 0, 0.5, 0.0085], ["S", "8i", 0.2446, 0, 0.6147], ["S", "8i", 0.2554, 0, 0.1247]], "relaxed_in": "r²SCAN", "starting_structure": "a calculated one, made by putting other elements into a structure from the Materials Project or the Crystallography Open Database and relaxing it with the learned potential PET-OMat"}, "values": {"band_gap_eV": 4.09, "gap_type": "direct", "valence_top_at": "Γ", "conduction_bottom_at": "Γ", "least_direct_gap_eV": 4.09, "numerical_error_eV": 0.07, "quasiparticle_weight_at_valence_top": 0.78, "quasiparticle_weight_at_conduction_bottom": 0.81, "gap_between_the_same_states_in_r²SCAN_eV": 2.95, "gap_between_the_same_states_with_bare_exchange_eV": 10.2, "band_gap_with_spin_orbit_eV": 4.07, "least_direct_gap_with_spin_orbit_eV": 4.07}, "ground_state": {"method": "r²SCAN", "program": "dft", "energy_above_hull_meV_per_atom": 28, "band_gap_eV": 2.95, "magnetic_order": "none"}, "notes_on_the_results": {"notes": ["On 16 k-points, with the screening and the empty bands cut off at 100 eV, G₀W₀'s gap is an unconverged 3.97 eV. Extrapolating the mesh, from 8 and 16 points, changes that by +0.05 eV. Extrapolating the basis, by runs with harder PAW files and cutoffs of up to 260 eV on a coarser mesh, and by a remainder that is fitted to higher cutoffs in small cells, changes it by +0.06 eV. The numerical error is about ±0.07 eV, mostly from the basis.", "Spin–orbit coupling changes r²SCAN's gap by under 0.02 eV."]}, "run_times": {"this_property": ["G₀W₀@r²SCAN quasiparticle energies with their ground state, 5 runs (15 atoms): from 11 s (1 k-point, 741 bands, 100 eV screening cutoff) to 69 s (16 k-points, 741 bands, 100 eV screening cutoff) on 4 vCPUs (Intel Xeon), summing to 2.6 min.", "G₀W₀@r²SCAN quasiparticle energies with their ground state (15 atoms, 1 k-point, 2,950 bands, 260 eV screening cutoff): 31 s on 16 vCPUs (Intel Xeon).", "r²SCAN single point with band energies (15 atoms, 3×3×3 k-mesh, bands at 1 k-point): 23 s on 4 vCPUs (AMD EPYC 7R43).", "r²SCAN+SOC single point with band energies (15 atoms, 3×3×3 k-mesh, with a search for the band edges over many further k-points): 3 s on one H100 GPU.", "Together these used 20 vCPU-minutes and 3 s of an H100."]}}